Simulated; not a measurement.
{"formula": "Sc3MgN", "space_group": "Pm-3m", "property": "orbital make-up of the electronic states", "method": {"name": "r²SCAN, with Löwdin's projections of the states", "program": "our DFT code", "known_error": "In our tests on 61 crystals, our DFT code and VASP agreed within 0.05 eV on a centre and 1 point on a share nine times in ten, but another choice of orbitals often changes a share by 10 to 60% of itself, and typically moves a centre by 0.1 eV, or by 0.3 for an early metal's d and 0.7 for a metal's p."}, "notes": ["Our DFT code projects the states on free atoms' orbitals, made orthogonal by Löwdin's method, and our own script averages over energy, so counts and shares are approximate.", "A shell's centre is the mean energy of the middle 80% of its filled states, over all its element's atoms, and its marks are the means around their 10% and 90% points. Its count includes its share of the bonds, so a formally empty shell has one too.", "What a shell has below the lowest energy that is counted, as in the 2s bands of N, O and F, is left out, so its count can be short.", "Energies are from the Fermi level, and states are counted down to −12 eV. A shell may have gaps between its marks, so its centre is a mean and needn't be a level. Weight in a distant band can pull a mark far out, and the centre too.", "Densities of states are of both spins, and are converged to about 5%, except beside narrow peaks and in dips. Those at the Fermi level are averaged over about 0.1 eV, so beside a steep edge they take in its tail.", "The rest of the states lies in shells that aren't named, such as most elements' outer s, or in no orbital, as between the atoms. Most metals' empty p shells aren't projected on, so their neighbours' counts and shares take in part of that weight.", "The d shell of Sc is wide enough to take in part of the neighbours' states, so its weight in the filled states and at the Fermi level can be too high."], "structure": {"cell": {"a": 4.512}, "sites": [["Sc", "3c", 0, 0.5, 0.5], ["Mg", "1a", 0, 0, 0], ["N", "1b", 0.5, 0.5, 0.5]], "relaxed_in": "r²SCAN", "starting_structure": "a calculated one, made by putting other elements into a structure from the Materials Project or the Crystallography Open Database and relaxing it with the learned potential PET-OMat"}, "values": {"filled_shells": {"Sc 3d": {"electrons_per_atom": 1.8, "centre_eV": -1.34, "lower_mark_eV": -4.3, "upper_mark_eV": -0.1}, "N 2p": {"electrons_per_atom": 4.3, "centre_eV": -4.01, "lower_mark_eV": -5.0, "upper_mark_eV": -3.0}}, "states_at_the_fermi_level_per_eV_per_atom": 0.77, "mean_states_per_eV_per_atom_in_ranges_from_the_fermi_level": {"−1.5 to 0 eV": 0.73, "−0.3 to 0 eV": 1.39, "0 to 0.3 eV": 0.32, "0 to 1.5 eV": 0.58}, "shares_at_the_fermi_level_percent": {"Sc 3d": 88, "the rest": 12}, "states_at_the_fermi_level_per_eV_per_atom_of_its_element": {"Sc 3d": 1.13, "N 2p": 0.017}}, "ground_state": {"method": "r²SCAN", "program": "our DFT code", "energy_above_hull_meV_per_atom": 0, "magnetic_order": "none"}, "notes_on_the_results": {"notes": ["Within 1.5 eV of the Fermi level the density of states, per eV and atom and averaged over about 0.1 eV, is highest (1.46) at −0.10 eV. It stays above half of that from −0.33 to +0.03 eV. Within 1.5 eV of the Fermi level it is lowest (0.26) at the lower end of that range."]}, "run_times": {"this_property": ["Our DFT code, r²SCAN single point with density of states (5 atoms, 8×8×8 k-mesh, 15×15×15 k-mesh for the density of states): 14 s on 4 vCPUs (Intel Xeon)."]}}